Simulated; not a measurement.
{"formula": "Y2HfIr3", "space_group": "P4/mmm", "property": "surface energy and work function", "of": {"face": "(1 1 0)", "termination": "Y2HfIr3, with Y2HfIr3 at 2.31 Å beneath it as cut"}, "method": {"name": "r²SCAN on a slab", "program": "dft", "known_error": "In our r²SCAN tests, work functions were 0.2 eV too low on average and up to 0.7 (37 faces of 16 crystals), and five elements' mean surface energies within 21% of measurement; compounds' are untested."}, "notes": ["The surface stress is rough: in our test on one face of a metal, it went from 0.8 to 1.9 N/m with the mesh and the thickness.", "The slab is bare and stoichiometric. A learned potential (PET-OMat) chose its cut and starting positions, from which r²SCAN relaxed it. A reconstruction may have been missed, and no other thickness was tried.", "The values leave out spin–orbit coupling."], "values": {"surface_energy_J_per_m2": 1.58, "work_function_eV": 3.75, "tensile_surface_stress_averaged_over_directions_N_per_m": 4.6, "outer_atoms_move_out_from_slab_middle_A": {"Ir": -0.18, "Y": 0.27, "Hf": -0.06}}, "structure": {"cell": {"a": 3.266, "c": 10.75}, "sites": [["Y", "2g", 0, 0, 0.3313], ["Hf", "1a", 0, 0, 0], ["Ir", "1d", 0.5, 0.5, 0.5], ["Ir", "2h", 0.5, 0.5, 0.1451]], "relaxed_in": "r²SCAN", "starting_structure": "a guess, made by putting other elements into another crystal's structure, and relaxing or resizing it with learned potentials", "slab": {"atoms": 30, "thickness_A": 11.5, "surface_cell": {"a": 4.62, "b": 10.75, "gamma": 90.0}}}, "ground_state": {"method": "r²SCAN", "program": "dft", "energy_above_hull_meV_per_atom": 1, "magnetic_order": "none"}, "notes_on_the_results": {"notes": ["The cut breaks 16.1 Y–Ir (2.94 to 3.06 Å), 12.1 Ir–Ir (3.27 Å), 8.1 Hf–Ir (2.79 Å), 8.1 Y–Y (3.27 Å) and 4.0 Hf–Hf (3.27 Å) bonds per nm², for the two new faces together."]}, "run_times": {"this_property": ["The learned potential PET-OMat, first guess at the structure, which DFT may not use (6 atoms): 7 s on 4 vCPUs (Intel Xeon).", "The learned potential PET-OMat, screening and relaxations of candidate slabs, 3 runs (at most 112 atoms): from 17 s (1 face) to 3.1 min (14 faces) on 16 vCPUs (AMD EPYC), summing to 4.2 min.", "r²SCAN relaxation in a fixed cell, 3 runs (cell with vacuum): from 29 s (12 atoms, 64 k-points, 4 steps) to 4.4 min (60 atoms, 36 k-points, 6 steps) on 16 vCPUs (Intel Xeon), summing to 5.8 min.", "r²SCAN single point, 4 runs: from 24 s (12 atoms, 1,008 k-points) to 4.6 min (60 atoms, 45 k-points, cell with vacuum) on 16 vCPUs (Intel Xeon), summing to 6.6 min.", "r²SCAN single point, 2 runs: 60 s (12 atoms, 144 k-points, cell with vacuum) and 80 s (6 atoms, 2,088 k-points) on 4 vCPUs (Intel Xeon).", "Together these used 4.6 vCPU-hours.", "These runs were for 3 cuts of its faces together."]}}